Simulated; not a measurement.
{"material": "Sr₅Si₃ on β-Ga₂O₃(100)", "family": "contacts to zinc oxide and gallium oxide", "design": {"semiconductor": "beta-Ga2O3", "face": "(100)", "contact": "Sr5Si3"}, "name": "Sr₅Si₃ on β-Ga₂O₃(100)", "semiconductor": "beta-Ga2O3", "semiconductor_face": "(100)", "contact": "Sr5Si3", "contact_structure": "relaxed from COD 8101453", "contact_space_group": "I4/mcm", "spin": "none, so any magnetic order is left out", "terminating_element": null, "segregated_element": null, "method": "Periodic cells of alternating semiconductor and contact, each with two interfaces and its own orientation of the contact, which takes the strain. The learned potential PET-MAD chose each cell's endings and arrangement. The DFT code then relaxed all but the semiconductor's middle in r²SCAN (PAW, 480 eV). A barrier joins r²SCAN's Fermi level to the bulk's HSE06 band edges through the electrostatic potential in that middle. It and the interface energy are means of the cell's two interfaces. The interface energy is against the bulk semiconductor and the strained contact, whose strain energy is the learned potential's, at the chemical potentials given, which are in the middle of any range that is left free, and against the pure element for any added atoms. That with no reservoir has each cell at the potentials that favour it least, of those that the two crystals allow. A relaxation has settled once its forces are under 0.12 eV/Å and the next step promises under 0.03 eV, or once they are under 0.35 eV/Å and two steps have gained under 0.03 eV.", "check_against_measurements": {"summary": "This method failed its comparison with measurements on such contacts. Against published electron barriers of 28 contacts on ZnO and β-Ga₂O₃, it was 0.57 eV off (root mean square), and 0.28 eV too low on average. The difference between two contacts was 0.75 eV off, which is worse than the 0.25 eV of predicting none, as it makes barriers vary with the metal far more than measured ones do. Compounds and interface energies are unchecked. That comparison came before the search was made to favour stoichiometric faces, and a rerun of most of its cases was still worse than predicting none. The calculated gaps of ZnO and β-Ga₂O₃ are only 2.50 and 4.19 eV, against a measured 3.35 (as quoted in Allen's thesis, University of Canterbury, 2008) and 4.88 (as quoted by Mock et al., Physical Review B 96, 245205, 2017), so hole barriers are probably too low. So these values are this method's, and aren't known to be a real contact's.", "properties": {}}, "notes": ["every interface is clean and at 0 K; the search lets the outer 3 to 4 Å of each crystal mix, which for a reactive metal can take up most or all of the contact, as that may be only 11 Å thick", "the search is short and can miss the lowest arrangement, and the barriers have no image lowering or band bending", "the k-mesh is shifted to leave out the zone's centre, so states at a band's very edge aren't sampled; a negative barrier means that the Fermi level lies in the band, and its size is rough", "in choosing the cells, any more or less O than a stoichiometric face has was priced at whichever end of the semiconductor's range of chemical potentials favours it least"], "caution": "Some of these results are doubtful; see the notes after them.", "electron_barrier_eV": 0.12, "hole_barrier_eV": 4.07, "hse06_band_gap_eV": 4.19, "interface_energy_J_per_m2": -2.34, "interface_energy_with_no_reservoir_J_per_m2": -1.08, "values_are": "means over the cells", "cells_without_a_result": 0, "barrier_standard_error_eV": 0.27, "barrier_standard_error_is": "from the 0.27 eV by which such a contact's cells usually scatter", "chemical_potentials_against_the_elements_eV": {"Ga": -2.61, "O": -1.74, "Sr": -0.39, "Si": -0.65}, "cells": [{"contact_face": "(001)", "contact_strains_percent": [6.2, 1.5], "area_angstrom2": 70.6, "formula": "Ga71O112Si12Sr24", "electron_barrier_eV": 0.12, "hole_barrier_eV": 4.07, "interface_energy_J_per_m2": -2.34, "rough_electron_barriers_at_the_semiconductors_upper_and_lower_faces_from_the_field_in_its_middle_eV": [0.06, 0.18], "k_mesh": [4, 4, 1], "largest_force_eV_per_angstrom": 0.07, "relaxation_settled": true, "thickest_mixed_layer_angstrom": 2.8, "contact_atoms": 36, "contact_atoms_over_3.6_angstrom_from_the_semiconductors": 16, "structure_from_the_learned_potential": {"lattice_angstrom": [[6.077, 5.808, 0.0], [-6.077, 5.808, 0.0], [-3.137, -0.186, 43.435]], "species": ["Si", "Si", "O", "O", "O", "Ga", "Ga", "Ga", "Sr", "Sr", "O", "O", "O", "Sr", "O", "Sr", "O", "O", "O", "O", "Ga", "Ga", "O", "O", "O", "Ga", "O", "Ga", "Ga", "Ga", "Ga", "Ga", "O", "O", "O", "O", "O", "O", "O", "O", "Ga", "Ga", "Ga", "Ga", "Ga", "Ga", "Ga", "Ga", "O", "O", "O", "O", "O", "O", "O", "O", "O", "O", "O", "O", "O", "O", "O", "O", "Ga", "Ga", "Ga", "Ga", "Ga", "Ga", "Ga", "Ga", "O", "O", "O", "O", "O", "O", "O", "O", "Ga", "Ga", "Ga", "Ga", "Ga", "Ga", "Ga", "Ga", "O", "O", "O", "O", "O", "O", "O", "O", "O", "O", "O", "O", "O", "O", "O", "O", "Ga", "Ga", "Ga", "Ga", "Ga", "Ga", "Ga", "Ga", "O", "O", "O", "O", "O", "O", "O", "O", "Ga", "Ga", "Ga", "Ga", "Ga", "Ga", "Ga", "Ga", "O", "O", "O", "O", "O", "O", "O", "O", "O", "O", "O", "O", "O", "O", "O", "O", "Ga", "Ga", "Ga", "Ga", "Ga", "Ga", "Ga", "Ga", "O", "O", "O", "O", "O", "O", "O", "O", "Ga", "Ga", "Ga", "Ga", "O", "Ga", "Ga", "O", "O", "Ga", "O", "O", "Ga", "O", "O", "O", "Ga", "Ga", "O", "O", "Ga", "O", "O", "O", "O", "Sr", "Ga", "O", "O", "Sr", "Sr", "Sr", "O", "Sr", "Sr", "Si", "Si", "Si", "Si", "Sr", "Sr", "Sr", "Sr", "Si", "Si", "Sr", "Sr", "Sr", "Sr", "Sr", "Si", "Si", "Si", "Si", "Sr", "Sr", "Sr", "Sr", "Sr"], "cartesian_positions_angstrom": [[2.783, 3.569, -16.059], [-2.87, 3.763, -15.868], [0.728, 7.014, -14.91], [4.426, 6.497, -14.441], [-4.181, 6.632, -14.119], [-1.588, 2.522, -14.169], [1.587, 8.601, -14.247], [1.654, 2.691, -14.073], [-1.425, 7.8, -13.773], [2.405, 5.679, -13.136], [-0.033, 2.88, -13.146], [0.281, 9.223, -13.057], [3.012, 8.432, -12.898], [-0.056, 0.099, -12.783], [2.928, 3.285, -12.824], [-2.922, 5.105, -12.8], [-1.718, 7.118, -11.342], [1.447, 1.599, -11.049], [1.485, 7.395, -11.038], [-1.478, 1.4, -11.052], [0.202, 8.924, -10.98], [3.025, 2.892, -10.981], [1.444, 4.363, -11.006], [-1.54, 4.135, -10.996], [-4.467, 4.45, -11.007], [0.039, 2.985, -10.952], [-1.42, 10.029, -10.99], [3.138, 8.466, -10.872], [-1.535, 5.786, -10.039], [1.448, 5.86, -9.929], [4.555, 5.729, -9.89], [-4.543, 5.948, -9.878], [3.052, 2.873, -9.036], [0.031, 8.696, -9.03], [3.002, 5.866, -8.975], [0.006, 2.888, -8.978], [-0.078, 5.902, -8.971], [-2.996, 5.885, -8.952], [3.052, 8.664, -8.965], [0.004, 0.049, -8.922], [-1.499, 8.694, -7.951], [1.536, 2.91, -7.921], [1.524, 8.716, -7.9], [-1.498, 2.904, -7.888], [3.032, 5.727, -7.022], [-0.015, 5.732, -7.021], [-3.027, 5.731, -7.015], [-0.0, 11.524, -7.001], [4.55, 4.502, -7.069], [1.513, 4.52, -7.05], [-4.546, 4.512, -7.019], [-1.518, 4.507, -7.0], [-4.544, 7.15, -6.911], [1.51, 7.144, -6.908], [-1.512, 7.158, -6.901], [4.555, 7.137, -6.895], [-3.038, 5.958, -5.066], [0.002, 0.146, -5.067], [0.001, 5.956, -5.067], [3.038, 5.952, -5.072], [-3.038, 8.578, -4.931], [0.0, 2.77, -4.931], [0.0, 8.578, -4.931], [3.038, 8.578, -4.931], [-1.519, 7.369, -4.864], [1.519, 1.561, -4.864], [1.519, 7.369, -4.864], [-1.519, 1.561, -4.864], [-3.038, 4.38, -4.054], [0.0, 10.188, -4.054], [0.0, 4.38, -4.054], [3.038, 4.38, -4.054], [-1.519, 4.423, -3.02], [-4.557, 4.423, -3.02], [1.519, 4.423, -3.02], [4.557, 4.423, -3.02], [-1.519, 7.234, -2.931], [-4.557, 7.234, -2.931], [1.519, 7.234, -2.931], [4.557, 7.234, -2.931], [0.0, 7.276, -1.897], [-3.038, 7.276, -1.897], [3.038, 7.276, -1.897], [0.0, 1.469, -1.897], [-1.519, 4.288, -1.087], [1.519, 10.096, -1.087], [1.519, 4.288, -1.087], [-1.519, 10.096, -1.087], [0.0, 3.079, -1.02], [-3.038, 3.079, -1.02], [3.038, 3.079, -1.02], [0.0, 8.886, -1.02], [0.0, 5.69, -0.913], [-3.038, 5.69, -0.913], [3.038, 5.69, -0.913], [0.0, 11.498, -0.913], [-1.519, 4.504, 0.913], [-4.557, 4.504, 0.913], [1.519, 4.504, 0.913], [4.557, 4.504, 0.913], [-1.519, 7.116, 1.02], [-4.557, 7.116, 1.02], [1.519, 7.116, 1.02], [4.557, 7.116, 1.02], [0.0, 5.907, 1.087], [-3.038, 5.907, 1.087], [3.038, 5.907, 1.087], [0.0, 0.099, 1.087], [-1.519, 2.918, 1.897], [1.519, 8.726, 1.897], [1.519, 2.918, 1.897], [-1.519, 8.726, 1.897], [0.0, 2.961, 2.931], [-3.038, 2.961, 2.931], [3.038, 2.961, 2.931], [0.0, 8.769, 2.931], [0.0, 5.772, 3.02], [-3.038, 5.772, 3.02], [3.038, 5.772, 3.02], [0.0, 11.58, 3.02], [1.519, 5.814, 4.054], [-1.519, 5.814, 4.054], [4.557, 5.814, 4.054], [-4.557, 5.814, 4.054], [0.0, 2.826, 4.864], [3.038, 8.634, 4.864], [-3.038, 8.634, 4.864], [0.0, 8.634, 4.864], [1.519, 1.616, 4.931], [-1.519, 1.616, 4.931], [-1.519, 7.424, 4.931], [1.519, 7.424, 4.931], [1.518, 4.238, 5.071], [-1.522, 4.238, 5.069], [-1.518, 10.045, 5.073], [1.522, 10.045, 5.071], [0.002, 3.049, 6.901], [-0.003, 8.859, 6.908], [3.041, 3.052, 6.916], [-3.042, 3.042, 6.927], [3.044, 5.67, 7.027], [-0.009, 11.488, 7.034], [-3.042, 5.661, 7.041], [0.006, 5.676, 7.049], [-1.513, 4.464, 7.008], [-4.571, 4.464, 7.016], [1.524, 4.463, 7.021], [4.559, 4.459, 7.033], [-3.047, 7.28, 7.885], [-0.024, 1.486, 7.894], [3.032, 7.269, 7.905], [0.014, 7.297, 7.905], [-1.525, 7.308, 8.957], [1.502, 1.504, 8.963], [-1.484, 4.284, 8.951], [1.485, 10.128, 8.969], [1.537, 4.334, 8.98], [4.549, 7.288, 9.005], [1.522, 7.292, 9.001], [-1.503, 10.177, 9.013], [-3.032, 4.163, 9.867], [0.016, 4.504, 9.942], [3.046, 4.317, 9.991], [0.012, 10.307, 10.013], [-3.025, 5.787, 10.882], [1.519, 1.545, 10.88], [-1.533, 7.279, 10.875], [-0.014, 6.017, 10.975], [-3.05, 8.566, 10.995], [4.478, 7.18, 10.953], [3.023, 8.523, 11.014], [0.021, 0.246, 11.042], [1.527, 7.226, 10.979], [-0.027, 8.717, 11.049], [0.062, 2.973, 11.097], [3.024, 5.838, 11.115], [-3.322, 5.288, 12.639], [-0.488, 3.268, 12.853], [-1.477, 7.374, 12.868], [-4.145, 7.01, 12.92], [0.028, 8.748, 12.943], [-1.424, 1.642, 12.979], [1.301, 7.285, 13.076], [-1.836, 4.474, 13.337], [1.41, 10.042, 13.299], [2.82, 5.256, 13.534], [-2.868, 7.937, 14.02], [0.778, 3.839, 14.039], [-1.173, 9.714, 14.047], [0.138, 0.261, 14.184], [-0.422, 6.0, 14.53], [2.94, 8.542, 14.528], [-1.763, 4.454, 16.688], [-0.357, 9.354, 16.41], [0.36, 3.328, 16.41], [-2.929, 7.569, 16.444], [-3.296, 5.258, 16.742], [1.854, 6.393, 16.793], [4.247, 6.347, 16.783], [3.186, 8.642, 18.6], [3.018, 4.262, 18.862], [-0.81, 6.189, 18.564], [-5.43, 6.27, 18.819], [-0.019, 3.395, 20.459], [-0.195, 9.238, 20.477], [5.197, 6.284, 22.188], [0.594, 6.299, 22.131], [-3.136, 8.453, 22.19], [-3.145, 4.132, 22.144], [0.066, 9.264, 24.374], [-4.311, 6.287, 24.241], [-1.921, 6.307, 24.222], [2.896, 5.092, 24.342], [2.873, 7.425, 24.181], [-0.254, 3.341, 24.367], [-3.084, 8.383, 26.365], [-3.047, 4.782, 26.967], [4.804, 6.301, 26.884], [0.664, 6.272, 26.689]]}, "structure_relaxed_in_r2scan": {"lattice_angstrom": [[6.077, 5.808, 0.0], [-6.077, 5.808, 0.0], [-3.143, -0.211, 43.379]], "species": ["Si", "Si", "O", "O", "O", "Ga", "Ga", "Ga", "Sr", "Sr", "O", "O", "O", "Sr", "O", "Sr", "O", "O", "O", "O", "Ga", "Ga", "O", "O", "O", "Ga", "O", "Ga", "Ga", "Ga", "Ga", "Ga", "O", "O", "O", "O", "O", "O", "O", "O", "Ga", "Ga", "Ga", "Ga", "Ga", "Ga", "Ga", "Ga", "O", "O", "O", "O", "O", "O", "O", "O", "O", "O", "O", "O", "O", "O", "O", "O", "Ga", "Ga", "Ga", "Ga", "Ga", "Ga", "Ga", "Ga", "O", "O", "O", "O", "O", "O", "O", "O", "Ga", "Ga", "Ga", "Ga", "Ga", "Ga", "Ga", "Ga", "O", "O", "O", "O", "O", "O", "O", "O", "O", "O", "O", "O", "O", "O", "O", "O", "Ga", "Ga", "Ga", "Ga", "Ga", "Ga", "Ga", "Ga", "O", "O", "O", "O", "O", "O", "O", "O", "Ga", "Ga", "Ga", "Ga", "Ga", "Ga", "Ga", "Ga", "O", "O", "O", "O", "O", "O", "O", "O", "O", "O", "O", "O", "O", "O", "O", "O", "Ga", "Ga", "Ga", "Ga", "Ga", "Ga", "Ga", "Ga", "O", "O", "O", "O", "O", "O", "O", "O", "Ga", "Ga", "Ga", "Ga", "O", "Ga", "Ga", "O", "O", "Ga", "O", "O", "Ga", "O", "O", "O", "Ga", "Ga", "O", "O", "Ga", "O", "O", "O", "O", "Sr", "Ga", "O", "O", "Sr", "Sr", "Sr", "O", "Sr", "Sr", "Si", "Si", "Si", "Si", "Sr", "Sr", "Sr", "Sr", "Si", "Si", "Sr", "Sr", "Sr", "Sr", "Sr", "Si", "Si", "Si", "Si", "Sr", "Sr", "Sr", "Sr", "Sr"], "cartesian_positions_angstrom": [[2.788, 3.62, -15.985], [-2.855, 3.777, -15.807], [0.734, 7.031, -14.838], [4.39, 6.517, -14.398], [-4.224, 6.623, -14.116], [-1.608, 2.539, -14.135], [1.587, 8.617, -14.218], [1.62, 2.675, -14.07], [-1.44, 7.815, -13.844], [2.359, 5.656, -13.25], [-0.046, 2.841, -13.058], [0.252, 9.197, -12.99], [3.009, 8.474, -12.838], [-0.089, 0.069, -12.825], [2.913, 3.262, -12.811], [-2.915, 5.144, -12.818], [-1.654, 7.194, -11.273], [1.461, 1.583, -11.004], [1.486, 7.395, -10.979], [-1.47, 1.44, -10.991], [0.164, 8.881, -11.017], [3.02, 2.907, -10.981], [1.447, 4.335, -10.962], [-1.541, 4.167, -10.96], [-4.459, 4.403, -10.96], [0.024, 2.962, -10.996], [-1.43, 10.04, -10.946], [3.115, 8.508, -10.876], [-1.52, 5.809, -10.026], [1.459, 5.849, -9.931], [4.558, 5.75, -9.886], [-4.539, 5.917, -9.879], [3.051, 2.881, -8.998], [0.022, 8.703, -8.996], [3.006, 5.85, -8.943], [0.005, 2.897, -8.955], [-0.062, 5.89, -8.937], [-2.992, 5.884, -8.929], [3.055, 8.668, -8.934], [0.009, 0.045, -8.895], [-1.501, 8.706, -7.945], [1.531, 2.914, -7.927], [1.519, 8.718, -7.909], [-1.495, 2.91, -7.892], [3.033, 5.723, -7.02], [-0.011, 5.726, -7.02], [-3.024, 5.728, -7.016], [0.004, 11.521, -6.999], [4.553, 4.498, -7.009], [1.514, 4.512, -6.998], [-4.544, 4.506, -6.98], [-1.518, 4.503, -6.956], [-4.544, 7.152, -6.877], [1.512, 7.146, -6.875], [-1.513, 7.159, -6.87], [4.557, 7.14, -6.865], [-3.037, 5.965, -5.036], [0.003, 0.153, -5.038], [0.002, 5.963, -5.037], [3.038, 5.96, -5.041], [-3.038, 8.578, -4.931], [0.0, 2.77, -4.931], [0.0, 8.578, -4.931], [3.038, 8.578, -4.931], [-1.519, 7.369, -4.864], [1.519, 1.561, -4.864], [1.519, 7.369, -4.864], [-1.519, 1.561, -4.864], [-3.038, 4.38, -4.054], [0.0, 10.188, -4.054], [0.0, 4.38, -4.054], [3.038, 4.38, -4.054], [-1.519, 4.423, -3.02], [-4.557, 4.423, -3.02], [1.519, 4.423, -3.02], [4.557, 4.423, -3.02], [-1.519, 7.234, -2.931], [-4.557, 7.234, -2.931], [1.519, 7.234, -2.931], [4.557, 7.234, -2.931], [0.0, 7.276, -1.897], [-3.038, 7.276, -1.897], [3.038, 7.276, -1.897], [0.0, 1.469, -1.897], [-1.519, 4.288, -1.087], [1.519, 10.096, -1.087], [1.519, 4.288, -1.087], [-1.519, 10.096, -1.087], [0.0, 3.079, -1.02], [-3.038, 3.079, -1.02], [3.038, 3.079, -1.02], [0.0, 8.886, -1.02], [0.0, 5.69, -0.913], [-3.038, 5.69, -0.913], [3.038, 5.69, -0.913], [0.0, 11.498, -0.913], [-1.519, 4.504, 0.913], [-4.557, 4.504, 0.913], [1.519, 4.504, 0.913], [4.557, 4.504, 0.913], [-1.519, 7.116, 1.02], [-4.557, 7.116, 1.02], [1.519, 7.116, 1.02], [4.557, 7.116, 1.02], [0.0, 5.907, 1.087], [-3.038, 5.907, 1.087], [3.038, 5.907, 1.087], [0.0, 0.099, 1.087], [-1.519, 2.918, 1.897], [1.519, 8.726, 1.897], [1.519, 2.918, 1.897], [-1.519, 8.726, 1.897], [0.0, 2.961, 2.931], [-3.038, 2.961, 2.931], [3.038, 2.961, 2.931], [0.0, 8.769, 2.931], [0.0, 5.772, 3.02], [-3.038, 5.772, 3.02], [3.038, 5.772, 3.02], [0.0, 11.58, 3.02], [1.519, 5.814, 4.054], [-1.519, 5.814, 4.054], [4.557, 5.814, 4.054], [-4.557, 5.814, 4.054], [0.0, 2.826, 4.864], [3.038, 8.634, 4.864], [-3.038, 8.634, 4.864], [0.0, 8.634, 4.864], [1.519, 1.616, 4.931], [-1.519, 1.616, 4.931], [-1.519, 7.424, 4.931], [1.519, 7.424, 4.931], [1.519, 4.23, 5.041], [-1.522, 4.231, 5.04], [-1.518, 10.037, 5.042], [1.522, 10.038, 5.042], [0.003, 3.04, 6.869], [-0.002, 8.852, 6.877], [3.041, 3.047, 6.882], [-3.039, 3.036, 6.889], [3.045, 5.675, 6.975], [-0.007, 11.486, 6.985], [-3.039, 5.668, 6.999], [0.011, 5.678, 6.993], [-1.508, 4.465, 7.007], [-4.567, 4.462, 7.018], [1.528, 4.462, 7.026], [4.559, 4.458, 7.039], [-3.045, 7.276, 7.897], [-0.031, 1.473, 7.899], [3.03, 7.259, 7.914], [0.022, 7.284, 7.913], [-1.517, 7.302, 8.93], [1.497, 1.502, 8.934], [-1.472, 4.273, 8.92], [1.492, 10.118, 8.939], [1.546, 4.35, 8.956], [4.546, 7.274, 8.982], [1.526, 7.279, 8.982], [-1.508, 10.179, 8.985], [-3.022, 4.145, 9.852], [0.023, 4.488, 9.942], [3.048, 4.324, 10.003], [0.013, 10.282, 10.001], [-3.007, 5.769, 10.825], [1.515, 1.537, 10.883], [-1.524, 7.284, 10.89], [-0.014, 6.027, 10.915], [-3.047, 8.536, 10.912], [4.476, 7.15, 10.99], [3.034, 8.486, 10.952], [0.017, 0.247, 10.961], [1.536, 7.203, 11.045], [-0.032, 8.726, 11.043], [0.079, 2.978, 11.085], [3.027, 5.815, 11.138], [-3.318, 5.279, 12.588], [-0.479, 3.269, 12.86], [-1.491, 7.403, 12.847], [-4.166, 6.976, 12.83], [0.04, 8.763, 12.965], [-1.396, 1.634, 12.947], [1.312, 7.291, 13.022], [-1.827, 4.488, 13.264], [1.444, 10.039, 13.247], [2.851, 5.228, 13.736], [-2.926, 7.933, 14.014], [0.738, 3.842, 14.066], [-1.055, 9.733, 14.113], [0.183, 0.261, 14.254], [-0.463, 5.998, 14.561], [2.954, 8.578, 14.571], [-1.812, 4.49, 16.547], [-0.342, 9.339, 16.509], [0.282, 3.338, 16.486], [-2.996, 7.582, 16.476], [-3.321, 5.301, 16.721], [1.803, 6.443, 16.764], [4.26, 6.418, 16.763], [3.122, 8.653, 18.603], [2.983, 4.31, 18.809], [-0.804, 6.213, 18.582], [-5.465, 6.298, 18.831], [-0.035, 3.43, 20.391], [-0.218, 9.248, 20.412], [5.148, 6.298, 22.207], [0.639, 6.322, 22.125], [-3.144, 8.461, 22.168], [-3.149, 4.195, 22.126], [0.028, 9.248, 24.314], [-4.386, 6.311, 24.199], [-1.88, 6.339, 24.19], [2.908, 5.1, 24.348], [2.874, 7.516, 24.173], [-0.247, 3.375, 24.315], [-3.11, 8.381, 26.277], [-3.045, 4.736, 26.783], [4.883, 6.311, 26.748], [0.706, 6.265, 26.613]]}}], "notes_on_the_results": {"notes": ["in cell 1 one or more of the contact's atoms have at least four O neighbours, as in their oxide, which the mixed layer's thickness can miss; the barrier is that of this reacted interface", "at electron barriers under 0.31 eV the Fermi level is inside r²SCAN's own conduction band, whose electrons may hold the barrier up", "in its cell the two crystals have mixed, so the interface isn't abrupt: the barrier there is that of the mixed layer found, and not of the contact's own crystal and face, and the interface energy includes the heat of that reaction, as far as this thin cell and short search let it go", "the search could add or remove atoms at the chemical potentials given, as if from a reservoir, and the interface energy includes what that gained; had the two crystals been their only source, with pure elements left over, the same cells would give −1.08 J/m², or less if those elements reacted in turn", "the valence edge is the highest level on the k-mesh, without spin–orbit coupling, so the gap and the hole barrier may be a little over this method's converged values"]}, "run_times": ["structure search with the learned potential PET-MAD (219 atoms): 623 s on 16 vCPUs (Intel Xeon).", "r²SCAN relaxation (219 atoms): 265 s on 16 vCPUs (AMD EPYC).", "r²SCAN single point (219 atoms): 484 s on 60 vCPUs (AMD EPYC)."]}